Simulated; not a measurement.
{"formula": "Cu3GeO4", "space_group": "Pmn2_1", "property": "plasma frequency and Fermi velocity", "method": {"name": "r²SCAN+U (U = 3 eV on Cu)", "program": "The DFT code and BoltzTraP2 26.3.1", "known_error": "In our tests on 28 metals, its plasma frequencies missed the measured ones by 13% in the median and were mostly too high, most of all in the magnets Fe and FeSn, at 1.7 and 2.6 times the measured."}, "notes": ["BoltzTraP2 interpolated the bands from 490 irreducible k-points. The sums over the Fermi surface are at 300 K, without spin–orbit coupling. The plasma frequency is Drude's, unscreened. All electrons are taken to have one mean free path λ, which isn't calculated. Correlations that make electrons heavier are left out.", "These figures depend on the U, and this method can leave a real Mott insulator metallic.", "These are the figures of the magnetic order that is given, and can change much with that order.", "The remaining notes are on the crystal's structure and ground state.", "r²SCAN+U can choose the wrong magnetic order, or give one to a crystal that really has none."], "caution": "Some of these results are doubtful; see the notes after them.", "structure": {"cell": {"a": 6.432, "b": 5.514, "c": 5.208}, "sites": [["Cu", "2a", 0, 0.2189, 0], ["Cu", "4b", 0.2187, 0.6332, -0.0035], ["Ge", "2a", 0, 0.8759, 0.4648], ["O", "2a", 0, 0.1726, 0.5794], ["O", "2a", 0, 0.8722, 0.1237], ["O", "4b", 0.2164, 0.7094, 0.5763]], "relaxed_in": "r²SCAN+U (U = 3 eV on Cu)", "starting_structure": "a calculated one from the Alexandria database"}, "values": {"plasma_frequency_eV": 0.37, "rms_fermi_velocity_1e5_m_per_s": 1.01, "resistivity_times_mean_free_path_1e-16_ohm_m2": 401, "lowest_plasma_frequency_eV": 0.23, "highest_plasma_frequency_eV": 0.51, "resistivity_times_mean_free_path_along_best_axis_1e-16_ohm_m2": 230, "resistivity_times_mean_free_path_along_worst_axis_1e-16_ohm_m2": 764, "spin_polarisation_of_current_percent": -100}, "ground_state": {"method": "r²SCAN+U", "program": "dft", "energy_above_hull_meV_per_atom": 91, "magnetic_order": "ferromagnetic", "kind_of_order_is_decided_in_this_method": false}, "notes_on_the_results": {"notes": ["The plasma frequency is 0.51 eV along a, 0.30 along b and 0.23 along c, with a root mean square of 0.37.", "The resistivity times λ is 230 × 10⁻¹⁶ Ω m² along a, 543 along b and 764 along c, with a harmonic mean of 401.", "The mean plasma frequency is 0.00 eV for the majority spin and 0.37 eV for the minority spin, which add in squares. In these sums the two spins have 0.00 and 0.06 states per eV and atom. With one relaxation time, the current's spin polarisation is 100%, in favour of the minority spin.", "In this method it has few carriers, whose number rests on a slight overlap of the bands, so these figures are only rough.", "The remaining notes are on the crystal's structure and ground state.", "The magnetic order is undecided, since the lowest states are too close to rank with confidence.", "The gap depends on the order: in r²SCAN+U and on the same k-points, another state, with opposed spins and no net moment, has a gap of 0.25 eV.", "The crystal comes out as a metal with its U, which suits insulators: a U favours moments, and an order of charges or orbitals that would open a gap can be missed."]}, "run_times": {"this_property": ["r²SCAN+U single point with band energies, 5 runs (16 atoms, 490 k-points, spin-polarised): from 60 s (bands at 84 k-points) to 1.8 min (bands at 490 k-points) on 16 vCPUs (AMD EPYC), summing to 6.5 min.", "BoltzTraP2, band interpolation and Boltzmann transport, 3 runs (16 atoms, 6 bands): from 4 s (84 irreducible k-points) to 4 s (490 irreducible k-points) on 4 vCPUs (Intel Xeon), summing to 12 s.", "Together these used 1.7 vCPU-hours."]}}